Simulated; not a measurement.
{"formula": "K14Fe4O13", "space_group": "P2_1/c", "property": "a calculation that gave no result", "of": {"calculation": "the analysis of the shells"}, "method": {"name": "the analysis of the shells, for the crystal as relaxed in r²SCAN+U (U = 2.5 eV on Fe)", "program": "dft"}, "notes": ["The remaining notes are on the crystal's structure and ground state.", "In our tests on oxides, the gap in r²SCAN with a U missed measured ones by 0.5 eV on average, and was about as often too wide as too narrow.", "r²SCAN+U can choose the wrong magnetic order, or give one to a crystal that really has none."], "structure": {"cell": {"a": 6.672, "b": 29.549, "c": 6.683, "beta": 119.08}, "sites": [["K", "4e", 0.2183, 0.114, 0.4572], ["K", "4e", 0.2218, 0.7192, 0.945], ["K", "4e", 0.2241, 0.229, 0.4425], ["K", "4e", 0.229, 0.001, 0.4582], ["K", "4e", 0.2388, 0.6117, 0.9556], ["K", "4e", 0.3534, 0.0504, 0.0034], ["K", "4e", 0.3696, 0.6513, 0.5018], ["Fe", "4e", 0.1492, 0.1636, 0.0016], ["Fe", "4e", 0.1552, 0.5544, 0.4994], ["O", "2a", 0, 0, 0], ["O", "4e", 0.0271, 0.1037, 0.9982], ["O", "4e", 0.0611, 0.7063, 0.4985], ["O", "4e", 0.1708, 0.1718, 0.7326], ["O", "4e", 0.1748, 0.5566, 0.2301], ["O", "4e", 0.4324, 0.1696, 0.2718], ["O", "4e", 0.4408, 0.5567, 0.7659]], "relaxed_in": "r²SCAN+U (U = 2.5 eV on Fe)", "starting_structure": "a measured one from the Crystallography Open Database"}, "ground_state": {"method": "r²SCAN+U", "program": "dft", "energy_above_hull_meV_per_atom": 0, "magnetic_order": "antiferromagnetic"}, "notes_on_the_results": {"notes": ["The DFT code has no result, since this run didn't finish."]}, "run_times": {"this_calculation": ["r²SCAN+U single point with density of states, out of memory (124 atoms, 36 k-points, 135-point k-mesh for the density of states, spin-polarised): 16 min on 32 vCPUs (Intel Xeon)."]}}